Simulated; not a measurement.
{"formula": "Ni2VSn", "space_group": "C2/m", "property": "phonon-limited electrical resistivity", "method": {"name": "An attempt at harmonic phonons and their coupling to each spin's electrons by linear response in PBEsol, without spin–orbit coupling", "program": "dft", "known_error": "It leaves out magnons and disorder of the spins, and in our tests it gave 0.24 to 0.79 times the measured resistivities of seven magnets that are ordered at 300 K, and Fe's current a polarisation of 21%, against 77% measured in a film (arXiv:2412.20531)."}, "notes": ["It's in PBEsol since we don't run r²SCAN's linear response on magnets.", "The remaining notes are on the crystal's structure and ground state.", "r²SCAN can give a metal moments that are too large, or that the real one lacks, and can choose the wrong order."], "caution": "Some of these results are doubtful; see the notes after them.", "values": {"resistivity_300K_microohm_cm": null}, "structure": {"cell": {"a": 7.55, "b": 4.149, "c": 7.574, "beta": 113.27}, "sites": [["Ni", "4i", 0.1224, 0, 0.3716], ["Ni", "4i", 0.3746, 0, 0.1251], ["V", "4i", 0.2513, 0, 0.7503], ["Sn", "2a", 0, 0, 0], ["Sn", "2d", 0, 0.5, 0.5]], "relaxed_in": "r²SCAN", "starting_structure": "a measured one from the Crystallography Open Database"}, "ground_state": {"method": "r²SCAN", "program": "dft", "energy_above_hull_meV_per_atom": 84, "magnetic_order": "antiferromagnetic"}, "notes_on_the_results": {"notes": ["No value is given. PBEsol loses or turns 41% of its moments, so the response would be of another state than the ground state's. Either state may be the real one.", "In PBEsol it has an imaginary harmonic phonon, of 5.3i meV at Γ, as folded into the magnetic cell's zone. In this magnetic order the crystal may distort, or be held by its atoms' own motion, or the functional may be wrong. In that phonon, Ni has 78% of the atoms' mean square displacement and Sn 22%. Of the mean square motion between Ni and its nearest neighbours (V and Sn), 16% is along the bonds and the rest across them. The run stops at the first phonon past about 2.5i meV, so any that it hadn't reached may be more strongly imaginary.", "The run wasn't on the structure given, but on the one to which it relaxes again in PBEsol.", "The remaining notes are on the crystal's structure and ground state.", "The crystal's structure is within 0.1 Å of space group I4/mmm.", "The crystal's relaxation began in space group Fm-3m with 4 atoms in the primitive cell, and didn't keep that symmetry."]}, "run_times": {"this_property": ["PBEsol single point (16 atoms, 48 k-points, spin-polarised): 15 s on 4 vCPUs (AMD EPYC).", "PBEsol single point (16 atoms, 432 k-points, spin-polarised): 28 s on 16 vCPUs (AMD EPYC).", "PBEsol relaxation (16 atoms, 200 k-points, spin-polarised, 7 steps): 28 s on 16 vCPUs (AMD EPYC).", "PBEsol DFPT electron–phonon coupling with its ground state and Boltzmann resistivity, stopped early after an imaginary phonon (16 atoms, 243 k-points, 9-point q-mesh, spin-polarised): 36 min on 60 vCPUs (Intel Xeon).", "Together these used 36 vCPU-hours."]}}